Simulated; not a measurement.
{"formula": "BaEr2NiO5", "space_group": "Immm", "property": "electric field gradients and quadrupole couplings", "method": {"name": "r²SCAN+U (U = 2.4 eV on Ni)", "program": "our DFT code", "known_error": "In our tests on 74 crystals, none a known magnet or with a U, 83 quadrupole couplings lay typically 10% from the measured ones, but small ones can be far off, and in four salts with nearly degenerate d orbitals Fe's Mössbauer splittings were mostly 1.6 to 3 times too large."}, "notes": ["The gradients are for atoms at rest. Vzz is the tensor's principal value of largest size. A coupling is the size of eQVzz/h, for the isotope's tabulated quadrupole moment Q (Stone, IAEA, INDC(NDS)-0833, 2021). A site's number counts its element's sites in the structure's order.", "The gradient at Ni is less sure than the known error says. In our repeats of gradients over 0.3 × 10²¹ V/m² that passed our other checks, our DFT code's and VASP's sizes differed by over a quarter at 17 of 48 sites of Ni and 12 of 44 of Ir, against 4% of all others.", "The gradients are those of the magnetic state, whose order, uneven filling of the orbitals or slight distortion can give a site a gradient or an asymmetry that the structure's symmetry forbids. Where it makes a site's atoms differ, the largest is given. An NQR line leaves out the hyperfine field of that order, which would split it.", "Any hyperfine field from the 4f moments of Er is left out.", "The remaining notes are on the crystal's structure and ground state.", "Er is calculated as trivalent, with its 4f electrons held in the core, so their moment and levels are left out. Its PAW file is pslibrary's, regenerated with an added f projector that was set by agreement with VASP.", "In our tests on oxides of divalent Mn or Ni, the gap in r²SCAN with a U was mostly too narrow, by up to 1.8 eV.", "r²SCAN+U can choose the wrong magnetic order, or give one to a crystal that really has none."], "values": {"sites": {"Ba": {"Vzz_1e21_V_per_m2": -11.5, "asymmetry": 0.69, "isotope": "137Ba", "quadrupole_coupling_size_MHz": 65.4, "highest_NQR_line_MHz": 35.2}, "Er": {"Vzz_1e21_V_per_m2": null}, "Ni": {"Vzz_1e21_V_per_m2": -13.6, "asymmetry": 0.04, "isotope": "61Ni", "quadrupole_coupling_size_MHz": 53.2, "highest_NQR_line_MHz": 26.6}, "O1": {"Vzz_1e21_V_per_m2": 5.69, "asymmetry": 0.07, "Vzz_axis": "along a (towards a neighbouring Ni)", "isotope": "17O", "quadrupole_coupling_size_MHz": 3.52, "highest_NQR_line_MHz": 1.06}, "O2": {"Vzz_1e21_V_per_m2": -1.55, "asymmetry": 0.62, "Vzz_axis": "at 66° to its shortest bond (to Ni)", "isotope": "17O", "quadrupole_coupling_size_MHz": 0.961, "highest_NQR_line_MHz": 0.271}}}, "structure": {"cell": {"a": 3.748, "b": 5.708, "c": 11.239}, "sites": [["Ba", "2a", 0, 0, 0], ["Er", "4j", 0.5, 0, 0.297], ["Ni", "2c", 0.5, 0.5, 0], ["O", "2d", 0.5, 0, 0.5], ["O", "8l", 0, 0.2395, 0.3491]], "relaxed_in": "r²SCAN+U (U = 2.4 eV on Ni)", "starting_structure": "a measured one from the Crystallography Open Database"}, "ground_state": {"method": "r²SCAN+U", "program": "our DFT code", "energy_above_hull_meV_per_atom": 12, "magnetic_order_without_4f_moments": "antiferromagnetic"}, "notes_on_the_results": {"notes": ["In 10²¹ V/m², Vzz comes out as −14.0 (asymmetry 0.56) at Er. That isn't given as a value, since the 4f electrons are frozen as a round shell, which leaves out their own gradient.", "By Löwdin's projections, O1's p orbital along the axis of Vzz holds 1.65 electrons, and the two across it 1.74 each on average; O2's p orbital along the axis of Vzz holds 1.69 electrons, and the two across it 1.67 each on average. These counts move charge from anions to cations, so they compare only between sites with like neighbours, and to about 0.03 electron. In our tests an imbalance of under 0.2 electron followed the gradient poorly."]}, "run_times": {"this_property": ["Our DFT code, r²SCAN+U single point with electric field gradients (18 atoms, 180 k-points, spin-polarised): 20 s on 16 vCPUs (AMD EPYC).", "Our DFT code, r²SCAN+U single point (18 atoms, 180 k-points, spin-polarised): 23 s on 16 vCPUs (AMD EPYC).", "Together these used 11 vCPU-minutes."]}}